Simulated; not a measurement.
{"material": "amorphous Zr₀.₇La₀.₃O₁.₁₃N₀.₄₈ on monolayer MoS₂", "family": "amorphous insulators on monolayer channels", "design": {"channel": "MoS2", "host": "Zr", "guest": "La", "share": 0.3, "nitrogen": 0.3}, "what": "one periodic stack of amorphous Zr₀.₇La₀.₃O₁.₁₃N₀.₄₈ and monolayer MoS₂, with two interfaces", "formula": "La12Mo12Zr28H8N20O48S24", "method": "A stack is periodic, with one perfect trigonal prismatic sheet of 12 formula units between the two faces of a film of the insulator. The film was melted and quenched alone by the learned potential PET-MAD, with every mass set to 25 u, and four hydrogens on each face, which extra anions balance (two H₂O in an oxide). Restraints kept it within 21 Å, the anions apart, and each hydrogen on an anion near its face. That potential, with D3's dispersion, laid the sheet on the film and set the stack's height. Then r²SCAN+rVV10 relaxed its atoms for up to about eight steps at Γ, and r²SCAN at one other k-point lined up the sheet and the film's middle by the potentials at their atoms. The insulator's edges are medians over 6 cells of the glass alone, which PET-MAD quenched and r²SCAN relaxed. They are from PBE0 with 1/ε∞ of exact exchange, in one snapshot of PET-MAD's zero-point and 300 K vibrations. The sheet is cut from the 2H crystal, as r²SCAN+rVV10 relaxes that. Its edges are the free sheet's in HSE06, each moved as spin–orbit coupling moves r²SCAN's. The code is our DFT code, but for the crystal, the spin–orbit shifts and the glass's ε∞, which are VASP's.", "check_against_measurements": {"summary": "This method failed its check, against 20 barriers for holes by photoemission on MoS₂ and WS₂ of one or more layers. A change of insulator was 1.31 eV off (root mean square), where 0.5 was allowed and predicting no change gives 1.28. The values were 1.0 eV off, and the worst, one each of TiO₂ and ZnO, 2.5 eV. Three changes of channel on silica were 0.95 eV off, against 0.57. Six conduction edges by internal photoemission were from 0.4 eV too low to 1.4 eV too high. These figures are from before hydrogen was tethered to the anions in the melt. The channel's gap, which the barrier for electrons subtracts, is unchecked, as are the density, the permittivity and the bonds.", "properties": {}}, "caveats": ["The barriers rest on the dipoles of the film's faces, which the potential and the assumed amount of hydrogen set, and the standard errors leave that out. The potential feels no long-range field, and nothing keeps a film unpolarised. So a stack's barriers are for the film's middle, between faces whose own can differ by 2 eV. An insulator that is grown on a sheet may meet it quite differently, and its screening of the sheet's gap isn't included.", "A stack has a gap if r²SCAN gives it over 0.3 eV at its one k-point. The others are averaged in, and the mean is unsound if they are the majority.", "By our own rule, a cell is partly crystallised if its cations' strongest Bragg peak is over half a perfect crystal's. Glassy ones have 0.15 to 0.4 of it, and some lie between.", "The hybrid's gaps of these glasses can miss those of real films by about 2 eV either way. Silica's is 9.9 eV against a measured 8.9 (Afanas'ev and Stesmans, 2000).", "The quick quench leaves defects in some films, such as molecules of water, or silicon with under four anions."], "against_photoemission": "This very pair wasn't compared. In the check's ZrO₂ on monolayer MoS₂, the barrier for holes is 1.51 eV below one group's measured value. In the check's ZrO₂ on multilayer MoS₂, the barrier for holes is 0.23 eV above one group's measured value. Those two groups' measurements conflict by about 1.7 eV, once the calculated change with thickness is allowed for. Nitrogen moves the valence edge, and this design may miss by another amount.", "this_stack": {"electron_barrier_ev": 3.059, "hole_barrier_ev": -1.264, "r2scan_gap_at_one_k_point_ev": 0.165}, "mean_of_all_stacks": {"electron_barrier_ev": 2.581, "hole_barrier_ev": -0.789, "percent_with_a_gap": 93.75}, "partly_crystallised": false, "strongest_bragg_peak_of_the_cations": 0.306, "closest_pair_across_without_hydrogen": {"atoms": "S–O", "angstrom": 3.04}, "hydrogens_on_no_anion": 0, "oxygens_with_two_or_more_hydrogens": 0, "quench_ps": 15.0, "structure_from_learned_potential": {"lattice_angstrom": [[11.0, 0.0, 0.0], [-5.5, 9.526, 0.0], [0.0, 0.0, 23.688]], "sites_fractional": [["Mo", 0.1969, 0.6732, 0.043], ["S", 0.8583, 0.3366, 0.9804], ["S", 0.8623, 0.3397, 0.1121], ["Mo", 0.3631, 0.0052, 0.0441], ["S", 0.0269, 0.6702, 0.9781], ["S", 0.0308, 0.6727, 0.1083], ["Mo", 0.197, 0.172, 0.0443], ["S", 0.8594, 0.8361, 0.9808], ["S", 0.8631, 0.8379, 0.1116], ["Mo", 0.3645, 0.5038, 0.0437], ["S", 0.0284, 0.1744, 0.9805], ["S", 0.03, 0.1729, 0.1106], ["Mo", 0.5289, 0.8383, 0.0452], ["S", 0.1947, 0.5036, 0.9787], ["S", 0.1973, 0.5044, 0.1071], ["Mo", 0.5294, 0.3382, 0.0454], ["S", 0.1961, 0.0053, 0.9781], ["S", 0.1971, 0.0046, 0.1089], ["Mo", 0.6947, 0.6702, 0.0459], ["S", 0.3646, 0.3369, 0.9787], ["S", 0.3625, 0.3384, 0.1104], ["Mo", 0.8619, 0.0045, 0.0458], ["S", 0.5305, 0.673, 0.9787], ["S", 0.5269, 0.6705, 0.1106], ["Mo", 0.695, 0.1716, 0.0465], ["S", 0.3653, 0.8401, 0.978], ["S", 0.3618, 0.8385, 0.1099], ["Mo", 0.8606, 0.504, 0.0451], ["S", 0.5312, 0.1726, 0.9797], ["S", 0.527, 0.1708, 0.1112], ["Mo", 0.0289, 0.8386, 0.044], ["S", 0.6952, 0.5048, 0.9797], ["S", 0.6956, 0.5045, 0.1114], ["Mo", 0.0258, 0.3378, 0.045], ["S", 0.6962, 0.0061, 0.9806], ["S", 0.6953, 0.0042, 0.1117], ["O", 0.1499, 0.6088, 0.5442], ["O", 0.5076, 0.814, 0.3647], ["O", 0.9018, 0.6212, 0.5106], ["N", 0.4542, 0.1752, 0.7714], ["La", 0.3647, 0.7618, 0.2885], ["La", 0.1152, 0.9436, 0.7977], ["O", 0.2428, 0.3802, 0.8581], ["La", 0.7982, 0.4973, 0.5949], ["O", 0.9764, 0.0825, 0.4846], ["N", 0.3446, 0.2173, 0.52], ["Zr", 0.1936, 0.5559, 0.4655], ["Zr", 0.8375, 0.8368, 0.6498], ["N", 0.9667, 0.0126, 0.8698], ["O", 0.0695, 0.8858, 0.4509], ["Zr", 0.3894, 0.0914, 0.5749], ["N", 0.2095, 0.1593, 0.3878], ["Zr", 0.7111, 0.979, 0.3572], ["O", 0.4871, 0.7457, 0.5197], ["Zr", 0.6618, 0.2265, 0.3185], ["O", 0.3425, 0.9073, 0.5378], ["O", 0.1241, 0.425, 0.6824], ["O", 0.0292, 0.3991, 0.4291], ["O", 0.2015, 0.4088, 0.5254], ["La", 0.7515, 0.2911, 0.7806], ["O", 0.6487, 0.1836, 0.6936], ["O", 0.034, 0.9034, 0.3382], ["Zr", 0.0007, 0.5627, 0.8345], ["N", 0.6696, 0.1373, 0.3916], ["Zr", 0.4786, 0.5645, 0.681], ["N", 0.9767, 0.5083, 0.7553], ["La", 0.4358, 0.1816, 0.4311], ["O", 0.7697, 0.8043, 0.5683], ["Zr", 0.0291, 0.2218, 0.8443], ["Zr", 0.1402, 0.8744, 0.6571], ["O", 0.1089, 0.2351, 0.6047], ["Zr", 0.1328, 0.1317, 0.5401], ["N", 0.0914, 0.0266, 0.2347], ["N", 0.534, 0.516, 0.8248], ["O", 0.9543, 0.3528, 0.8559], ["O", 0.9352, 0.1144, 0.3511], ["Zr", 0.7173, 0.1136, 0.6229], ["O", 0.3721, 0.622, 0.7373], ["O", 0.3468, 0.5225, 0.4325], ["O", 0.2351, 0.8576, 0.7388], ["O", 0.7106, 0.05, 0.538], ["N", 0.2027, 0.7427, 0.4463], ["Zr", 0.1152, 0.7692, 0.3763], ["Zr", 0.3834, 0.3131, 0.7931], ["Zr", 0.6959, 0.8667, 0.5077], ["N", 0.0233, 0.9413, 0.7051], ["O", 0.4014, 0.5542, 0.3217], ["O", 0.0188, 0.3301, 0.2688], ["Zr", 0.2283, 0.0786, 0.3118], ["O", 0.1983, 0.6228, 0.2196], ["O", 0.6819, 0.0822, 0.2769], ["O", 0.81, 0.4153, 0.2989], ["O", 0.6209, 0.546, 0.3643], ["Zr", 0.1128, 0.4349, 0.5984], ["O", 0.7704, 0.4692, 0.8355], ["N", 0.3834, 0.3622, 0.7126], ["La", 0.0748, 0.1873, 0.699], ["O", 0.7203, 0.7985, 0.8129], ["La", 0.8098, 0.7009, 0.2943], ["Zr", 0.9987, 0.004, 0.4084], ["Zr", 0.739, 0.6112, 0.7875], ["O", 0.949, 0.7251, 0.8183], ["O", 0.2761, 0.2764, 0.2791], ["O", 0.8953, 0.3333, 0.5904], ["O", 0.902, 0.6371, 0.3785], ["La", 0.898, 0.0953, 0.2422], ["O", 0.6227, 0.6186, 0.4724], ["N", 0.6795, 0.723, 0.7052], ["Zr", 0.4768, 0.4252, 0.2971], ["O", 0.289, 0.9285, 0.3285], ["O", 0.6853, 0.4526, 0.7256], ["O", 0.9698, 0.6685, 0.237], ["Zr", 0.4441, 0.0035, 0.7252], ["O", 0.5938, 0.2439, 0.5958], ["Zr", 0.3705, 0.772, 0.5905], ["O", 0.2137, 0.6599, 0.8188], ["Zr", 0.1128, 0.789, 0.5138], ["N", 0.2032, 0.7134, 0.6452], ["O", 0.613, 0.5314, 0.2429], ["N", 0.5553, 0.9287, 0.7728], ["N", 0.1395, 0.9611, 0.5737], ["La", 0.8126, 0.2499, 0.471], ["La", 0.1578, 0.3507, 0.3509], ["La", 0.4409, 0.4805, 0.5349], ["O", 0.1662, 0.1851, 0.7912], ["O", 0.895, 0.1387, 0.7782], ["Zr", 0.0132, 0.5112, 0.2706], ["O", 0.4781, 0.2351, 0.327], ["O", 0.7544, 0.8815, 0.2878], ["N", 0.1489, 0.6176, 0.3316], ["Zr", 0.5203, 0.2931, 0.6794], ["N", 0.8143, 0.0242, 0.665], ["O", 0.5622, 0.4704, 0.6213], ["O", 0.9307, 0.7123, 0.6344], ["Zr", 0.1771, 0.6155, 0.725], ["Zr", 0.7335, 0.9344, 0.7526], ["La", 0.4499, 0.7008, 0.825], ["O", 0.3716, 0.5827, 0.6134], ["N", 0.749, 0.8694, 0.4203], ["O", 0.5119, 0.942, 0.6347], ["Zr", 0.5306, 0.6558, 0.3976], ["N", 0.3487, 0.0791, 0.6589], ["Zr", 0.7609, 0.5589, 0.4427], ["N", 0.6641, 0.3568, 0.4618], ["H", 0.009, 0.7005, 0.1997], ["H", 0.0584, 0.9273, 0.2206], ["H", 0.211, 0.5938, 0.1825], ["H", 0.1521, 0.0905, 0.2028], ["H", 0.8678, 0.931, 0.8611], ["H", 0.5503, 0.5075, 0.867], ["H", 0.9935, 0.9931, 0.9082], ["H", 0.2565, 0.4302, 0.8931]]}, "structure_after_r2scan": {"lattice_angstrom": [[11.0, 0.0, 0.0], [-5.5, 9.526, 0.0], [0.0, 0.0, 23.688]], "sites_fractional": [["Mo", 0.2114, 0.683, 0.0425], ["S", 0.8755, 0.3493, 0.978], ["S", 0.8771, 0.3502, 0.1105], ["Mo", 0.3782, 0.0158, 0.0432], ["S", 0.0428, 0.6814, 0.9766], ["S", 0.0456, 0.6839, 0.108], ["Mo", 0.2111, 0.1833, 0.044], ["S", 0.8732, 0.8459, 0.9788], ["S", 0.8772, 0.8483, 0.11], ["Mo", 0.3775, 0.5149, 0.0435], ["S", 0.0439, 0.1851, 0.9785], ["S", 0.0433, 0.1839, 0.1098], ["Mo", 0.5439, 0.8488, 0.0437], ["S", 0.2101, 0.5148, 0.9769], ["S", 0.2114, 0.5159, 0.1079], ["Mo", 0.5451, 0.3493, 0.0449], ["S", 0.2114, 0.017, 0.9775], ["S", 0.2111, 0.015, 0.1086], ["Mo", 0.7094, 0.6807, 0.0447], ["S", 0.3797, 0.3482, 0.9787], ["S", 0.3774, 0.3493, 0.1104], ["Mo", 0.877, 0.0155, 0.0439], ["S", 0.5439, 0.6817, 0.9776], ["S", 0.5424, 0.6816, 0.11], ["Mo", 0.711, 0.1829, 0.0443], ["S", 0.3788, 0.8499, 0.9769], ["S", 0.3768, 0.8485, 0.1092], ["Mo", 0.8763, 0.5158, 0.0438], ["S", 0.5455, 0.1838, 0.978], ["S", 0.5434, 0.1811, 0.1103], ["Mo", 0.0432, 0.849, 0.0429], ["S", 0.7095, 0.5151, 0.9781], ["S", 0.7115, 0.5158, 0.1109], ["Mo", 0.0427, 0.3501, 0.0436], ["S", 0.7113, 0.0164, 0.9778], ["S", 0.7107, 0.0154, 0.11], ["O", 0.0608, 0.577, 0.5435], ["O", 0.4834, 0.8178, 0.3651], ["O", 0.8646, 0.6402, 0.5026], ["N", 0.4563, 0.1544, 0.7745], ["La", 0.3363, 0.7663, 0.2911], ["La", 0.1369, 0.9359, 0.7925], ["O", 0.2633, 0.3497, 0.8585], ["La", 0.7913, 0.4826, 0.5784], ["O", 0.9286, 0.0766, 0.4839], ["N", 0.3304, 0.2072, 0.5187], ["Zr", 0.1658, 0.5672, 0.4729], ["Zr", 0.8566, 0.8336, 0.6441], ["N", 0.9915, 0.0153, 0.8698], ["O", 0.055, 0.9217, 0.4647], ["Zr", 0.3766, 0.0829, 0.5758], ["N", 0.186, 0.1679, 0.3895], ["Zr", 0.6862, 0.9783, 0.355], ["O", 0.484, 0.7645, 0.5161], ["Zr", 0.6345, 0.2249, 0.3178], ["O", 0.2961, 0.8751, 0.5588], ["O", 0.1351, 0.4018, 0.6836], ["O", 0.0122, 0.3967, 0.4358], ["O", 0.2299, 0.484, 0.5378], ["La", 0.7639, 0.2829, 0.7823], ["O", 0.6556, 0.1744, 0.694], ["O", 0.0139, 0.9083, 0.3417], ["Zr", 0.0201, 0.5561, 0.8346], ["N", 0.6467, 0.1369, 0.3907], ["Zr", 0.5138, 0.5613, 0.684], ["N", 0.9931, 0.4969, 0.7564], ["La", 0.4206, 0.1798, 0.4325], ["O", 0.7663, 0.8006, 0.5655], ["Zr", 0.0468, 0.2156, 0.836], ["Zr", 0.1525, 0.8507, 0.6553], ["O", 0.113, 0.2472, 0.5884], ["Zr", 0.112, 0.1104, 0.5308], ["N", 0.0702, 0.021, 0.2358], ["N", 0.5523, 0.5105, 0.823], ["O", 0.983, 0.3497, 0.8599], ["O", 0.9115, 0.1214, 0.3513], ["Zr", 0.7265, 0.1041, 0.6238], ["O", 0.3935, 0.6079, 0.7392], ["O", 0.3107, 0.5259, 0.4309], ["O", 0.2518, 0.8345, 0.732], ["O", 0.6952, 0.0432, 0.5398], ["N", 0.1717, 0.7528, 0.4538], ["Zr", 0.0951, 0.7756, 0.3799], ["Zr", 0.3968, 0.3043, 0.7904], ["Zr", 0.696, 0.8689, 0.5057], ["N", 0.0355, 0.9111, 0.7035], ["O", 0.3776, 0.5594, 0.3214], ["O", 0.0005, 0.3451, 0.2703], ["Zr", 0.2083, 0.0875, 0.3147], ["O", 0.1637, 0.6241, 0.2189], ["O", 0.6605, 0.0847, 0.2759], ["O", 0.7801, 0.418, 0.3008], ["O", 0.5899, 0.5423, 0.3642], ["Zr", 0.0952, 0.4405, 0.6033], ["O", 0.7913, 0.4616, 0.8391], ["N", 0.3958, 0.3488, 0.709], ["La", 0.1264, 0.179, 0.6822], ["O", 0.746, 0.7968, 0.8131], ["La", 0.7847, 0.7065, 0.2957], ["Zr", 0.9698, 0.0056, 0.4088], ["Zr", 0.7597, 0.6091, 0.789], ["O", 0.9702, 0.7199, 0.8215], ["O", 0.2468, 0.278, 0.2787], ["O", 0.8774, 0.3153, 0.5957], ["O", 0.8808, 0.6472, 0.3772], ["La", 0.8921, 0.1093, 0.2472], ["O", 0.5924, 0.6152, 0.4711], ["N", 0.7144, 0.7191, 0.7062], ["Zr", 0.4497, 0.4275, 0.2966], ["O", 0.2692, 0.933, 0.3319], ["O", 0.6887, 0.4399, 0.7296], ["O", 0.9436, 0.6722, 0.2366], ["Zr", 0.4616, 0.9926, 0.7272], ["O", 0.5839, 0.2232, 0.5937], ["Zr", 0.3911, 0.7647, 0.5938], ["O", 0.2337, 0.6506, 0.8213], ["Zr", 0.0706, 0.7854, 0.5236], ["N", 0.2041, 0.6599, 0.6421], ["O", 0.5868, 0.5346, 0.2424], ["N", 0.5758, 0.9207, 0.7718], ["N", 0.1229, 0.972, 0.5817], ["La", 0.7953, 0.2367, 0.4722], ["La", 0.1376, 0.3617, 0.3568], ["La", 0.4322, 0.469, 0.5396], ["O", 0.1779, 0.1745, 0.7821], ["O", 0.8986, 0.1321, 0.7776], ["Zr", 0.9837, 0.517, 0.2757], ["O", 0.4503, 0.2342, 0.3243], ["O", 0.7398, 0.8907, 0.285], ["N", 0.1236, 0.6242, 0.3362], ["Zr", 0.5363, 0.2828, 0.6769], ["N", 0.8336, 0.015, 0.662], ["O", 0.5781, 0.4583, 0.6206], ["O", 0.959, 0.7121, 0.614], ["Zr", 0.1971, 0.5934, 0.7257], ["Zr", 0.7571, 0.9293, 0.7502], ["La", 0.4751, 0.7019, 0.8247], ["O", 0.4397, 0.6118, 0.6177], ["N", 0.7296, 0.8635, 0.4147], ["O", 0.5164, 0.9287, 0.6415], ["Zr", 0.4984, 0.655, 0.3996], ["N", 0.3467, 0.0718, 0.6598], ["Zr", 0.7297, 0.5568, 0.4383], ["N", 0.6476, 0.3599, 0.4667], ["H", 0.0072, 0.7144, 0.2053], ["H", 0.0359, 0.9192, 0.2247], ["H", 0.1789, 0.5595, 0.1966], ["H", 0.1333, 0.08, 0.2035], ["H", 0.8953, 0.9285, 0.8613], ["H", 0.5593, 0.4982, 0.8657], ["H", 0.0276, 0.9967, 0.9062], ["H", 0.2887, 0.4163, 0.8888]]}, "definitions": "The barrier for holes is the channel's valence edge less the insulator's, and that for electrons is the insulator's conduction edge less the channel's. By our own rule, the glass's valence edge passes over one filled level for every 20 anions, which in oxides usually puts it 0.2 to 0.7 eV under the highest, and with nitrogen can put it further. Its conduction edge passes over up to as many empty levels that are spread over fewer than ten atoms.", "run_times": ["r²SCAN and HSE06 on the channel in our DFT code, 2 runs (3 to 12 atoms): 8 to 30 s each on 16 vCPUs (AMD EPYC, Intel Xeon).", "melt, quench and vibrations of the glass with PET-MAD, 6 runs (97 atoms): 1,765 to 2,330 s each on 4 vCPUs (AMD EPYC).", "r²SCAN relaxation of the glass in our DFT code, 6 runs (97 atoms): 179 to 598 s each on 16 vCPUs (AMD EPYC).", "levels of the glass in our DFT code, once with HSE06 and twice with dielectric-dependent PBE0, 6 runs (97 atoms): 242 to 508 s each on 16 vCPUs (AMD EPYC, Intel Xeon).", "melt and quench of the film with PET-MAD, 16 runs (116 atoms): 1,036 to 2,234 s each on 4 vCPUs (AMD EPYC, Intel Xeon).", "relaxation of the sheet on the film with PET-MAD and D3, 16 runs (152 atoms): 264 to 747 s each on 4 vCPUs (AMD EPYC, Intel Xeon).", "r²SCAN+rVV10 relaxation of the stack in our DFT code, 16 runs (152 atoms): 82 to 581 s each on 16 vCPUs (AMD EPYC, Intel Xeon)."]}